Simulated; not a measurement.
{"material": "amorphous SiO₂/largely crystalline HfO₂ with an oxide layer of 75% Ac and 25% Pm", "family": "dipole layers between amorphous silica and largely crystalline hafnia", "design": {"dopant": "Ac", "codopant": "Pm", "share": 25}, "added_cations_1e14_per_cm2": {"Ac": 5.44, "Pm": 1.81}, "method": "Learned potentials made this structure. NEP89 quenched the two films, and PET-MAD relaxed them, and then, with every mass set to 25 u, melted the middle of the stack at 5000 K, held it at 3200 K for 4.5 ps, cooled it to 1400 K in 9 ps and then to 100 K, and relaxed it. r²SCAN in our DFT code at 500 eV (PAW, Γ point, dipole correction) then relaxed it for up to 12 steps, towards 0.12 eV/Å. Atoms tagged 0 stayed where the potentials put them, and those tagged 2 moved as one body. The undoped stacks' and crystalline oxides' values were calculated beforehand in our DFT code, with the same PAW files. A threshold shift is the vacuum step of a blank, which is the same stack with a layer of HfO₂, less this stack's. The learned potential is poor for open 4f shells, so it melted La in place of Pm, and only the DFT relaxation tells the two apart. There Pm is trivalent, with its 4f electrons held in the core, so their levels are left out of the gap.", "check_against_measurements": "This method missed its check: for six elements, differences between mean shifts were 0.32 V off, where 0.25 was allowed and predicting no change gives 0.44. That supports a large change's direction, and not its size. The other quantities are unchecked. No measured shift was compared for Ac. No measured shift was compared for Pm.", "limits": "There is no silicon channel, gate metal or fixed charge, and the layer was put at the interface by hand. The potentials have no explicit long-range electrostatics. PET-MAD's energies favour large dipoles more than r²SCAN's do, so it probably exaggerates differences between layers. The slab's free faces can set its gap. The melt's height is fixed by an assumed volume for each oxide, which the added thickness mostly repeats.", "note": "This is one small glass. Its step scatters from glass to glass by 0.6 to 1.2 V, depending on the layer, so only the mean of many is a prediction. A state's shares are as our DFT code divides it among the atoms, and another division would give other shares.", "caution": "Some of these results are doubtful; see the notes after them.", "zero_of_the_shifts": "The blank only adds HfO₂ to HfO₂, which should shift nothing, yet its vacuum step lies 0.26 ± 0.05 V from that of the stack with no layer, for an unknown cause. So the zero of these shifts is unsure by about that much, and those from the blank were mostly more negative than the measured ones.", "threshold_shift_of_all_cells_V": {"mean": -0.536, "standard_error": 0.059, "cells": 127, "mean_from_the_stack_with_no_layer": -0.267}, "r2SCAN": {"vacuum_step_hafnia_less_silica_eV": -0.302, "slab_gap_eV": 3.64, "highest_filled_state_shares": {"O": 0.95, "Si": 0.0, "Hf": 0.04, "Ac": 0.01, "Pm": 0.0}, "lowest_empty_state_shares": {"O": 0.41, "Si": 0.05, "Hf": 0.01, "Ac": 0.01, "Pm": 0.52}, "threshold_shift_V": -1.378, "largest_force_left_eV_per_angstrom": 0.225, "dopants": {"Ac": {"effective_coordination_number": 6.01, "oxygen_bond_angstrom": 2.549, "share_of_its_oxygens_on_Si": 0.43, "share_of_its_oxygens_on_Hf": 0.73}, "Pm": {"effective_coordination_number": 5.0, "oxygen_bond_angstrom": 2.342, "share_of_its_oxygens_on_Si": 0.89, "share_of_its_oxygens_on_Hf": 0.22}}, "Si_O_Si_bridges": 39, "oxygens_on_one_Si": 18, "O_O_bonds": 0}, "structure_from_the_learned_potentials": {"cell_angstrom": [10.5, 10.5, 30.0], "elements": "O O Si O O Si O Si Si O O O Si O O O O O O O O O O Si O O O O O Si Si O Si Si O O O O Si O O O O Si Si O Si Si Si O O Si Si O Si O O O Si O O O Si O Si O O Si O O O Si O O Hf O O O Hf O Hf O O O O O O Hf O O Hf O O O O O Hf O Hf O Hf O Hf O Hf Hf O Hf Hf Hf O Hf O O Hf O O Hf O Hf O Hf O O O O O O O O Hf Hf O Hf O O O O Hf O Hf O O O O O Ac O O O Ac Ac Pm O O Pm O O O Ac O Ac Ac O", "tags": "10111001000001111011110001100110010111100010001010000010110100100001101012122121121112211211112112221122221222212121212211221221111211122221121211111111111111111111", "positions_angstrom": [[6.517, 7.527, 11.301], [4.267, 9.809, 8.861], [1.212, 2.651, 12.86], [6.956, 1.032, 13.499], [0.73, 3.068, 14.338], [1.011, 0.326, 6.814], [6.202, 9.382, 6.94], [6.497, 2.407, 12.757], [4.406, 6.244, 7.282], [1.91, 1.123, 5.712], [3.037, 5.492, 7.673], [6.726, 3.792, 5.253], [10.164, 8.204, 6.701], [0.905, 6.161, 10.209], [5.801, 3.588, 13.659], [0.608, 1.258, 12.32], [9.536, 4.232, 10.436], [7.624, 4.59, 7.671], [3.227, 1.038, 10.391], [6.457, 9.074, 13.516], [3.251, 6.174, 13.982], [3.847, 0.047, 12.798], [8.337, 10.475, 7.931], [10.288, 6.881, 9.242], [7.386, 8.302, 8.979], [1.642, 3.857, 9.348], [8.223, 9.477, 11.164], [5.408, 3.419, 7.534], [9.9, 5.67, 8.236], [3.681, 1.421, 11.907], [7.483, 10.112, 14.247], [10.489, 1.35, 7.519], [3.357, 1.663, 6.239], [0.667, 4.54, 10.453], [8.288, 2.269, 6.599], [0.486, 6.505, 13.69], [1.018, 3.985, 11.919], [2.018, 8.501, 13.916], [7.844, 8.02, 10.514], [9.252, 4.658, 5.749], [2.946, 2.609, 7.52], [0.332, 9.541, 6.088], [1.93, 9.303, 10.493], [2.288, 4.052, 7.848], [7.985, 3.82, 6.281], [8.599, 2.178, 9.235], [8.233, 3.297, 10.355], [4.647, 9.438, 7.32], [2.723, 10.213, 9.467], [0.233, 6.815, 6.066], [1.908, 10.267, 8.038], [6.268, 4.406, 8.524], [8.918, 1.454, 7.837], [4.84, 5.424, 5.916], [6.284, 4.032, 15.203], [10.433, 8.205, 8.315], [1.612, 6.795, 16.049], [6.769, 3.964, 9.979], [7.622, 9.087, 7.594], [9.199, 7.164, 10.433], [4.16, 0.255, 6.467], [5.475, 5.844, 8.491], [1.502, 5.559, 17.174], [4.175, 7.852, 7.073], [10.364, 5.351, 6.704], [8.543, 8.26, 6.541], [1.026, 4.237, 6.847], [1.883, 6.925, 14.365], [6.426, 5.648, 15.36], [4.233, 2.712, 5.323], [5.283, 1.899, 11.734], [5.255, 3.833, 5.938], [5.179, 5.705, 18.795], [6.776, 0.764, 24.687], [7.233, 2.186, 20.719], [6.78, 4.264, 24.697], [1.525, 0.762, 24.688], [4.437, 8.515, 15.376], [2.821, 9.504, 24.318], [8.376, 0.544, 20.742], [8.976, 4.566, 19.624], [9.546, 2.512, 22.928], [5.651, 0.871, 21.117], [2.842, 4.346, 20.323], [2.902, 7.6, 20.341], [9.218, 7.764, 24.74], [6.824, 6.01, 22.735], [4.727, 7.571, 19.425], [7.646, 4.177, 20.893], [6.821, 9.514, 22.73], [4.471, 3.963, 18.28], [2.852, 4.653, 17.239], [4.151, 9.424, 18.66], [0.152, 4.497, 20.93], [6.826, 2.52, 22.733], [5.82, 2.706, 19.253], [1.6, 5.962, 20.569], [1.573, 6.008, 22.735], [2.823, 2.508, 24.321], [6.777, 7.765, 24.689], [5.43, 9.605, 16.911], [8.845, 6.978, 16.241], [8.073, 9.51, 24.314], [4.293, 9.506, 22.928], [0.159, 0.762, 23.214], [8.074, 2.51, 24.318], [0.994, 9.851, 18.842], [8.073, 6.011, 24.32], [2.822, 6.006, 24.323], [0.158, 7.761, 23.214], [3.966, 7.758, 24.745], [4.64, 0.829, 19.428], [3.971, 4.256, 24.747], [8.418, 6.522, 19.246], [5.407, 7.758, 23.218], [1.52, 0.04, 15.531], [4.296, 6.008, 22.935], [9.897, 0.744, 19.315], [1.525, 7.758, 24.69], [0.162, 4.261, 23.218], [0.776, 2.361, 19.048], [1.77, 9.413, 20.579], [9.218, 0.758, 24.739], [9.545, 9.512, 22.922], [8.91, 9.558, 18.613], [3.966, 0.753, 24.741], [1.576, 2.518, 22.734], [6.235, 0.35, 18.262], [3.345, 2.251, 18.722], [0.503, 0.68, 21.087], [3.22, 10.011, 14.726], [5.412, 4.26, 23.222], [4.191, 0.539, 16.132], [2.005, 2.434, 20.52], [7.116, 10.201, 15.825], [4.298, 2.511, 22.934], [1.572, 9.509, 22.731], [9.221, 4.259, 24.741], [5.407, 0.758, 23.215], [0.36, 7.816, 21.071], [7.483, 6.37, 17.478], [1.529, 4.261, 24.696], [0.352, 4.513, 16.702], [9.546, 6.011, 22.931], [1.096, 6.166, 18.616], [5.408, 3.49, 16.462], [10.167, 9.125, 16.629], [2.868, 2.473, 12.788], [2.997, 0.611, 20.682], [5.753, 7.883, 20.98], [1.53, 2.166, 16.689], [7.626, 1.972, 17.136], [5.923, 9.855, 11.403], [7.816, 2.805, 11.873], [9.047, 9.794, 14.132], [5.302, 6.987, 13.814], [7.755, 3.362, 15.143], [9.887, 1.078, 17.137], [7.983, 4.472, 17.726], [8.143, 8.616, 20.659], [6.144, 7.904, 17.82], [9.61, 4.951, 14.777], [0.22, 9.464, 12.248], [8.706, 2.507, 19.254]]}, "structure_after_r2SCAN": {"cell_angstrom": [10.5, 10.5, 30.0], "elements": "O O Si O O Si O Si Si O O O Si O O O O O O O O O O Si O O O O O Si Si O Si Si O O O O Si O O O O Si Si O Si Si Si O O Si Si O Si O O O Si O O O Si O Si O O Si O O O Si O O Hf O O O Hf O Hf O O O O O O Hf O O Hf O O O O O Hf O Hf O Hf O Hf O Hf Hf O Hf Hf Hf O Hf O O Hf O O Hf O Hf O Hf O O O O O O O O Hf Hf O Hf O O O O Hf O Hf O O O O O Ac O O O Ac Ac Pm O O Pm O O O Ac O Ac Ac O", "tags": "10111001000001111011110001100110010111100010001010000010110100100001101012122121121112211211112112221122221222212121212211221221111211122221121211111111111111111111", "positions_angstrom": [[6.512, 7.533, 11.28], [4.267, 9.809, 8.861], [1.404, 2.74, 12.791], [7.079, 0.906, 13.163], [1.087, 3.15, 14.321], [1.011, 0.326, 6.814], [6.202, 9.382, 6.94], [6.616, 2.359, 12.577], [4.406, 6.244, 7.282], [1.91, 1.123, 5.712], [3.037, 5.492, 7.673], [6.726, 3.792, 5.253], [10.164, 8.204, 6.701], [0.963, 6.208, 10.148], [5.854, 3.401, 13.544], [0.731, 1.402, 12.227], [9.632, 4.248, 10.366], [7.624, 4.59, 7.671], [3.226, 1.147, 10.229], [6.549, 9.034, 13.381], [3.398, 5.988, 13.548], [4.066, 0.114, 12.55], [8.337, 10.475, 7.931], [10.288, 6.881, 9.242], [7.386, 8.302, 8.979], [1.701, 3.87, 9.355], [8.312, 9.429, 11.128], [5.408, 3.419, 7.534], [9.9, 5.67, 8.236], [3.831, 1.497, 11.692], [7.614, 10.056, 14.047], [10.489, 1.35, 7.519], [3.357, 1.663, 6.239], [0.745, 4.598, 10.451], [8.288, 2.269, 6.599], [0.628, 6.76, 13.383], [1.111, 4.118, 11.926], [2.552, 8.422, 13.543], [7.857, 7.989, 10.513], [9.252, 4.658, 5.749], [2.946, 2.609, 7.52], [0.332, 9.541, 6.088], [2.018, 9.32, 10.476], [2.288, 4.052, 7.848], [7.985, 3.82, 6.281], [8.599, 2.178, 9.235], [8.312, 3.349, 10.314], [4.647, 9.438, 7.32], [2.751, 10.249, 9.449], [0.233, 6.815, 6.066], [1.908, 10.267, 8.038], [6.268, 4.406, 8.524], [8.918, 1.454, 7.837], [4.84, 5.424, 5.916], [6.57, 4.09, 14.889], [10.433, 8.205, 8.315], [1.876, 6.743, 15.64], [6.833, 4.016, 9.964], [7.622, 9.087, 7.594], [9.156, 7.056, 10.396], [4.16, 0.255, 6.467], [5.475, 5.844, 8.491], [2.053, 5.683, 16.919], [4.175, 7.852, 7.073], [10.364, 5.351, 6.704], [8.543, 8.26, 6.541], [1.026, 4.237, 6.847], [2.14, 6.89, 13.95], [6.666, 5.698, 14.792], [4.233, 2.712, 5.323], [5.446, 1.905, 11.459], [5.255, 3.833, 5.938], [5.944, 5.918, 18.477], [7.582, 0.977, 24.371], [7.957, 2.387, 20.371], [7.586, 4.477, 24.381], [2.331, 0.975, 24.371], [4.699, 8.511, 15.324], [3.627, 9.718, 24.002], [9.094, 0.745, 20.487], [9.939, 4.435, 18.969], [10.352, 2.725, 22.612], [6.408, 1.032, 20.831], [3.613, 4.661, 19.857], [3.631, 7.795, 20.214], [10.024, 7.977, 24.423], [7.63, 6.224, 22.419], [5.4, 7.746, 19.252], [8.768, 4.219, 20.474], [7.627, 9.727, 22.414], [4.958, 4.209, 18.127], [3.428, 4.838, 16.883], [4.609, 9.644, 18.678], [1.088, 4.588, 20.636], [7.632, 2.734, 22.417], [6.303, 3.024, 19.181], [2.261, 6.282, 20.26], [2.379, 6.221, 22.419], [3.629, 2.721, 24.005], [7.583, 7.978, 24.372], [5.662, 9.746, 16.76], [9.116, 7.136, 16.069], [8.879, 9.724, 23.998], [5.099, 9.72, 22.612], [0.965, 0.975, 22.898], [8.88, 2.723, 24.002], [1.714, 10.15, 18.514], [8.88, 6.224, 24.004], [3.628, 6.219, 24.007], [0.964, 7.974, 22.898], [4.772, 7.971, 24.429], [5.238, 1.16, 19.272], [4.777, 4.47, 24.431], [9.256, 6.488, 18.943], [6.213, 7.972, 22.901], [1.771, 0.029, 14.976], [5.102, 6.222, 22.618], [10.504, 0.879, 19.01], [2.331, 7.971, 24.374], [0.968, 4.474, 22.902], [1.156, 2.754, 18.794], [2.606, 9.734, 20.206], [10.024, 0.972, 24.422], [10.351, 9.725, 22.606], [9.556, 9.642, 18.421], [4.772, 0.966, 24.425], [2.382, 2.731, 22.418], [6.556, 0.682, 17.86], [3.819, 2.468, 18.468], [1.209, 0.919, 20.745], [3.546, 9.971, 14.454], [6.218, 4.474, 22.905], [4.313, 0.583, 15.928], [2.531, 2.798, 20.194], [7.222, 10.318, 15.577], [5.104, 2.724, 22.618], [2.378, 9.722, 22.415], [10.027, 4.472, 24.425], [6.213, 0.972, 22.899], [1.096, 8.026, 20.748], [7.964, 6.462, 17.488], [2.335, 4.474, 24.38], [0.806, 4.638, 16.843], [10.352, 6.224, 22.615], [1.874, 6.529, 18.29], [5.907, 3.611, 16.292], [10.641, 9.13, 16.4], [3.058, 2.558, 12.585], [3.648, 0.968, 20.526], [6.522, 8.023, 20.723], [2.113, 2.167, 16.414], [8.151, 1.998, 16.628], [6.078, 9.909, 11.364], [7.953, 2.828, 11.797], [9.18, 9.78, 14.025], [5.378, 7.01, 13.597], [8.066, 3.483, 14.686], [10.457, 1.108, 16.85], [8.577, 4.591, 17.255], [8.942, 8.655, 20.458], [6.702, 8.208, 17.687], [9.937, 5.138, 14.813], [0.42, 9.534, 12.304], [9.167, 2.509, 18.704]]}, "notes_on_the_results": {"known_limit": "Where our DFT code holds a lanthanide's 4f shell in the core, it uses pslibrary's PAW files with an added f projector. That projector was set by agreement with VASP, so a repeat in VASP isn't wholly independent. "}, "run_times": ["melt and quench of 2 cells with the learned potential PET-MAD, 64 runs (164 atoms): 2,032 to 6,404 s each on 4 vCPUs (AMD EPYC, Intel Xeon).", "r²SCAN relaxation in our DFT code, 127 runs (164 atoms): 385 to 2,608 s each on 16 vCPUs (AMD EPYC, Intel Xeon).", "HSE06 single point in our DFT code, 4 runs (164 atoms): 927 to 1,540 s each on 16 vCPUs (AMD EPYC)."]}